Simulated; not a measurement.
{"step": "Co(acac)3* → Co(acac)2* + acac*", "covered_by": "Si*, 6 in the cell, or 4.0 a nm²", "abbreviations": {"acac": "acetylacetonate, C5H7O2"}, "face": "CoSi₂(111)", "about": "Part of a network of reactions for the thermal atomic layer deposition of CoSi2 on itself. The slab was cut from the crystal at rev-vdW-DF2's lattice (a = 5.349 Å), and is 10.7 Å thick, with its lowest 50% of atoms held and Si outermost. In rev-vdW-DF2 it had the lowest surface energy of 18 endings of 9 low-index faces that aren't polar, each in its smallest cell, at chemical potentials midway between those of the film's equilibria with its two neighbouring solids. In rev-vdW-DF2's tests of this slab with Cl, CO and an adatom, a finer k-mesh than the energies' moved an energy of adsorption by up to 0.02 eV (1.6%), a wider cell (where the site was the same) by 0.01 eV (1.2%), and more held layers by 0.09 eV (7.5%), where the percentages are of those energies' mean size.", "method": "Plane-wave PAW DFT in our DFT code. rev-vdW-DF2 made the structures and vibrations, from starts that learned potentials proposed, and r²SCAN+rVV10, optB88-vdW and RPBE are single points on those structures. optB88-vdW is close kin to rev-vdW-DF2, so their agreement shows little. RPBE has no dispersion, so it binds large fragments too weakly, to the slab and to each other. A star marks what is adsorbed. Energies are electronic, with no zero-point energy unless they say so. PET-MAD ran with D3 dispersion. The slab is Co48Si96, with its lowest 72 atoms held, in a cell of 1.49 nm² by 32.5 Å, with a dipole correction. Its k-mesh is 2×2 shifted for structures and 3×3 shifted for energies, which are extrapolated from a Gaussian smearing of 0.2 eV. Each energy had a search for lower electronic states. rev-vdW-DF2's also tested for a magnet, and the other methods have spin only where it found one. In a bond or a structure the slab's atoms are marked (s) and the layer's (l), and z is from the slab's highest atom under the layer alone. Atoms count as bonded within 1.22 times the sum of their covalent radii plus 0.1 Å, and hollows of different stacking aren't told apart. Wavenumbers are with the slab held still, so by the reduced mass the stretch of a bond to one of its atoms is too low, by up to about half where that atom is much the lighter. The layer is held still too, so the stretch of a heavy atom's bond to one of its light atoms can be several times too low. The layer serves as the surface. Its atoms stay near their places in the lowest arrangement found in which all touch the slab, and none of the slab's moves by over about 1.8 Å. Each energy is taken against that layer alone. Whatever the equation names is added to the whole layer. Whether such a layer would form, or last at a process's temperature, isn't tested here. Each reactant and product is at its lowest found, in a cell of its own with the whole layer. But Co(acac)3* was sought by landing the free molecule, so a lower form may lie behind a barrier. A path may pass through such a form, and the values still count from the given one.", "the_layer_alone_in_rev-vdW-DF2": {"copies_by_their_bonds": {"Si to 1 Co and 2 Si": 6}, "contacts_of_bonding_length_between_copies": {"Si–Si": 6}}, "search": "The learned potential PET-MAD began 64 scans, and refined the lowest. DFT tried 2 of its lowest paths, and a lower one may exist. Moves between sites are taken to be faster than the step.", "known_errors": ["Against 15 barriers of small molecules on Ru, Rh, Ir and NiAl, derived from measurements (three are those of functionals that match molecular beams, one of them RPBE), the mean absolute error was 0.41 eV (46% of the mean size) in rev-vdW-DF2, 0.50 (55%) in r²SCAN+rVV10, 0.35 (39%) in optB88-vdW and 0.16 (18%) in RPBE. On average rev-vdW-DF2 put the 7 from the gas 0.56 eV (77%) too low, the 5 splittings on the surface 0.29 eV (31%) too low and the 3 recombinations 0.28 eV (22%) too high. In rev-vdW-DF2, 29 differences between them of over 0.2 eV (0.87 on average) were 58% off, and 86% had the right sign. So rev-vdW-DF2 missed our pass mark (0.2 eV and 25%, with differences under 50% off and 85% right in sign). RPBE met it. Trends between faces are barely tested. No measured case had a halogen, a precursor or a large ligand, or was on Mo or a silicide.", "In all 26 whole reactions that were checked against tabulated enthalpies (of metal halides, carbonyls and RuO₄), all four methods put the way from the gaseous precursor to the film too far uphill, by a mean 1.6 to 1.9 eV a molecule (47% to 57% of the mean size). Their spread doesn't show this error, and how it's shared among the steps is unknown.", "That check is of clean faces. Among spectators only two values were checked, water's binding among O on Ru and CO's barrier to burning among O on Rh (with 0.44 of a layer, against the measured 0.5), and the mean absolute error was 0.18 eV (20% of the mean size) in rev-vdW-DF2, 0.33 (37%) in r²SCAN+rVV10, 0.18 (21%) in optB88-vdW and 0.27 (30%) in RPBE. These are too few for a pass.", "A lower arrangement may exist. A fragment that is no step's reactant has seldom had such a start.", "Of 161 random states and tops on covered faces, a search twice as long from another seed found one lower by over 0.1 eV for 29 (18%), by 1.12 eV at most, and only a higher one for 25. It found one for 1 of the 2 that had none.", "In 14 random cases with no spin in the narrower cells, VASP's r²SCAN+rVV10 gave the saddles' heights over their two ends within 0.008 eV of this program's on average (1.0% of their mean size), and 0.04 eV at worst."], "outcome": "The top is a saddle that was converged on DFT's forces, with a negative curvature along its mode. DFT relaxations from its two sides gave the structures before and after it. Those could stop at 0.05 eV/Å, so either may be a shelf and no true minimum. It's the highest point of a path of several stages, not all of which DFT followed. The reactants are still whole on both sides of this saddle, so it only changes how they're bound. ", "top_above_the_reactants_eV": {"covered": {"rev-vdW-DF2": 0.19, "r²SCAN+rVV10": 0.33, "optB88-vdW": 0.18, "RPBE": 0.13, "range": "0.20 eV, 96% of their mean size (0.15 eV without RPBE)"}, "clean": {"rev-vdW-DF2": 0.71, "r²SCAN+rVV10": 1.0, "optB88-vdW": 0.58, "RPBE": 0.05}}, "top_above_the_free_molecule_eV": {"covered": {"rev-vdW-DF2": -1.06, "r²SCAN+rVV10": -1.2, "optB88-vdW": -1.41, "RPBE": 0.66, "range": "2.07 eV, 191% of their mean size (0.35 eV without RPBE)", "signs": "differ, but only by RPBE's"}, "clean": {"rev-vdW-DF2": -0.22, "r²SCAN+rVV10": -0.28, "optB88-vdW": -0.5, "RPBE": 1.59}}, "top_above_the_products_eV": {"covered": {"rev-vdW-DF2": 1.64, "r²SCAN+rVV10": 1.73, "optB88-vdW": 1.53, "RPBE": 0.85, "range": "0.88 eV, 61% of their mean size (0.20 eV without RPBE)"}, "clean": {"rev-vdW-DF2": 2.0, "r²SCAN+rVV10": 2.39, "optB88-vdW": 1.73, "RPBE": 0.74}}, "reaction_energy_eV": {"covered": {"rev-vdW-DF2": -1.45, "r²SCAN+rVV10": -1.4, "optB88-vdW": -1.35, "RPBE": -0.72, "range": "0.73 eV, 59% of their mean size (0.10 eV without RPBE)", "signs": "agree"}, "clean": {"rev-vdW-DF2": -1.29, "r²SCAN+rVV10": -1.4, "optB88-vdW": -1.15, "RPBE": -0.68}}, "rise_of_the_top_from_the_clean_face_eV": {"rev-vdW-DF2": -0.84, "r²SCAN+rVV10": -0.93, "optB88-vdW": -0.91, "RPBE": -0.93, "range": "0.09 eV, 10% of their mean size (0.09 eV without RPBE)", "signs": "agree"}, "rates": {"about": "By transition-state theory, at kT/h over the highest in free energy of the top and the two sides, with no tunnelling, diffusion or count of equivalent paths. Where two fragments meet, a constant is per site, and is to be multiplied by both coverages. The adsorbate's atoms vibrate harmonically on a rigid slab, with imaginary modes and those under 50 cm⁻¹ raised to that, which understates the entropy of what is loosely bound. They leave out the layer's own vibrations and the entropy of its arrangements.", "°C": [200, 300, 400], "forward": {"rev-vdW-DF2_zero_point_change_to_the_top_eV": 0.01, "rev-vdW-DF2_prefactor_over_the_top_at_300_°C_per_s": "1.4e+12", "log10_rate_constant_per_s": {"rev-vdW-DF2": [10.0, 10.4, 10.6], "r²SCAN+rVV10": [8.5, 9.1, 9.6], "optB88-vdW": [10.1, 10.5, 10.7], "RPBE": [10.6, 10.9, 11.1], "range": [2.1, 1.8, 1.5], "range_without_RPBE": [1.6, 1.4, 1.1]}}, "backward": {"rev-vdW-DF2_zero_point_change_to_the_top_eV": 0.07, "rev-vdW-DF2_prefactor_over_the_top_at_300_°C_per_s": "9.8e+11", "log10_rate_constant_per_s": {"rev-vdW-DF2": [-6.1, -3.0, -0.8], "r²SCAN+rVV10": [-7.1, -3.8, -1.5], "optB88-vdW": [-5.0, -2.0, 0.0], "RPBE": [2.2, 3.9, 5.0], "range": [9.3, 7.7, 6.5], "range_without_RPBE": [2.1, 1.8, 1.5]}}, "from_the_gas": {"about": "Of an ideal gas that is trapped at every collision, and then either leaves or takes this step, on 15 sites a nm².", "collisions_per_site_and_s_at_10_Pa": [4300.0, 3900.0, 3600.0], "log10_chance_per_collision": {"rev-vdW-DF2": [0.0, 0.0, 0.0], "r²SCAN+rVV10": [0.0, 0.0, 0.0], "optB88-vdW": [0.0, 0.0, 0.0], "RPBE": [-13.5, -12.2, -11.3], "range": [13.5, 12.2, 11.3], "range_without_RPBE": [0.0, 0.0, 0.0]}}}, "in_rev-vdW-DF2": {"apart": {"Co(acac)3*": "O to 1 Si (×2)", "Co(acac)2*": "Co to 1 Co and 2 Si; O to 1 Si (×2)", "acac*": "O to 1 Si (×2)"}, "along_the_path": {"before": {"eV_against_the_top_on_the_structures_mesh": -0.2, "parting_Co1–O15_Å": 2.06, "bonded": "O to 1 Si (×2)"}, "top": {"eV_against_the_top_on_the_structures_mesh": 0.0, "parting_Co1–O15_Å": 1.96, "bonded": "O to 1 Si (×2)"}, "after": {"eV_against_the_top_on_the_structures_mesh": -0.4, "parting_Co1–O15_Å": 2.0, "bonded": "Co to 1 Si; O to 1 Si (×2)"}}, "at_the_top": {"bonds_to_the_slab_Å": {"O15–Si(l)": [1.8], "O43–Si(l)": [1.73]}, "own_bonds_Å": {"C2–C6": 1.51, "Co1–O7": 2.03, "C6–O7": 1.25, "C6–C8": 1.43, "C8–C10": 1.37, "C10–C11": 1.49, "Co1–O15": 1.96, "C10–O15": 1.35, "C16–C20": 1.51, "Co1–O21": 1.84, "C20–O21": 1.28, "C20–C22": 1.4, "C22–C24": 1.4, "C24–C25": 1.5, "Co1–O29": 1.86, "C24–O29": 1.29, "C30–C34": 1.51, "Co1–O35": 1.92, "C34–O35": 1.27, "C34–C36": 1.43, "C36–C38": 1.37, "C38–C39": 1.49, "C38–O43": 1.33}, "bader_charge_e": -1.0, "bader_charges_e": {"Co1": 1.18, "C2": 0.01, "C6": 0.86, "O7": -1.09, "C8": -0.02, "C10": 0.56, "C11": -0.0, "O15": -1.3, "C16": 0.02, "C20": 0.74, "O21": -1.06, "C22": -0.05, "C24": 0.73, "C25": 0.02, "O29": -1.09, "C30": -0.0, "C34": 0.82, "O35": -1.11, "C36": -0.03, "C38": 0.63, "C39": 0.02, "O43": -1.36}, "work_function_eV": {"the_layer_alone": 4.69, "with_it": 3.5}, "moment_of_the_cell_μB": 0.83, "wavenumbers_cm-1": "16i 30 34 36 41 45 54 56 63 72 75 87 96 99 105 117 126 134 147 154 166 173 189 200 213 215 221 223 234 252 265 276 290 317 339 350 392 419 428 445 458 469 515 522 533 547 595 618 619 641 651 653 672 682 761 790 795 894 905 927 933 937 940 988 991 996 1001 1002 1007 1007 1009 1013 1014 1017 1020 1172 1177 1178 1220 1234 1272 1333 1334 1336 1345 1345 1347 1356 1362 1393 1398 1400 1403 1414 1417 1419 1421 1422 1424 1425 1426 1445 1501 1510 1525 1531 1574 1604 2888 2891 2928 2936 2936 2949 2955 2978 2995 2997 3004 3010 3038 3040 3044 3046 3049 3061 3080 3099 3113", "structure_Å": "Co1 0.00 0.00 4.63; C2 3.11 -0.10 7.63; H3 2.48 0.42 8.35; H4 3.41 -1.08 8.05; H5 4.03 0.47 7.46; C6 2.37 -0.29 6.33; O7 1.19 0.15 6.26; C8 3.06 -0.97 5.28; H9 4.07 -1.31 5.50; C10 2.62 -1.25 4.01; C11 3.46 -1.98 3.02; H12 3.64 -1.35 2.13; H13 2.95 -2.89 2.66; H14 4.43 -2.26 3.46; O15 1.40 -0.87 3.57; C16 -3.17 1.28 6.95; H17 -2.58 1.91 7.62; H18 -3.93 0.75 7.53; H19 -3.66 1.94 6.22; C20 -2.25 0.32 6.23; O21 -1.29 0.89 5.59; C22 -2.49 -1.06 6.27; H23 -3.36 -1.41 6.82; C24 -1.67 -2.01 5.64; C25 -2.01 -3.47 5.68; H26 -2.24 -3.82 4.66; H27 -1.14 -4.05 6.03; H28 -2.87 -3.68 6.33; O29 -0.60 -1.72 4.99; C30 1.51 3.78 3.41; H31 2.43 3.27 3.10; H32 1.26 4.57 2.69; H33 1.70 4.26 4.39; C34 0.39 2.79 3.57; O35 0.75 1.62 3.91; C36 -0.94 3.28 3.41; H37 -1.02 4.36 3.37; C38 -2.13 2.60 3.30; C39 -3.44 3.31 3.32; H40 -3.34 4.37 3.60; H41 -4.13 2.80 4.01; H42 -3.90 3.26 2.31; O43 -2.26 1.28 3.14; Si(l) 0.55 -1.19 2.03; Si(l) -1.58 0.12 2.07"}}, "notes": ["Co(acac)3* is taken as it lands from the gas, with no full bond from its Co to the slab. A form with one may be much lower, and may be the one in which it lands on another face.", "Co(acac)2* is bound differently on the clean face (Co to 1 Si; C to 1 Si (×2); O to 1 Co and 1 Si), so the two faces' values are of unlike states.", "Some of the clean face's values are from a cell of another width.", "On the clean face, the reactants are still whole on both sides of the saddle, so it only changes how they're bound. ", "The two faces' tops are bound in unlike ways, so their difference includes a change of path.", "In RPBE the reactant lies above the free molecule at this structure, so barriers and rates from that state mean little there."], "doubts": ["Some of these results are doubtful; see the notes after them."], "notes_on_the_results": {"doubts": ["acac* moves an atom of the slab or the layer by 0.76 Å, so it doesn't simply lie on the face as that was cut."]}, "run_times": ["a search for a fragment's layers with the learned potential PET-MAD (179 atoms): 16,302 s on 16 vCPUs (Intel Xeon).", "anneals by molecular dynamics, and relaxations with a learned potential, and not DFT (150 atoms): 169 s on one shared H100.", "relaxations with a learned potential, and not DFT (150 atoms): 1 s on one shared H100.", "rev-vdW-DF2 relaxation of a slab in our DFT code, 5 runs (150 atoms): 124 to 296 s each on 16 vCPUs (AMD EPYC, Intel Xeon).", "rev-vdW-DF2 single point on a slab in our DFT code, with a search for lower electronic states, 3 runs (150 atoms): 105 to 808 s each on 16 vCPUs (AMD EPYC, Intel Xeon).", "a search for a fragment's poses with the learned potential PET-MAD (193 atoms): 4,182 s on 16 vCPUs (AMD EPYC).", "a search for a step's saddles with the learned potential PET-MAD (193 atoms): 13,522 s on 16 vCPUs (AMD EPYC).", "rev-vdW-DF2 search for a saddle and its ends in our DFT code, with the learned potential PET-MAD choosing the steps (193 atoms): 25,934 s on 16 vCPUs (AMD EPYC).", "r²SCAN+rVV10 single point on a slab in our DFT code, with a search for lower electronic states (150 atoms): 450 s on 16 vCPUs (AMD EPYC).", "optB88-vdW single point on a slab in our DFT code, with a search for lower electronic states (150 atoms): 130 s on 16 vCPUs (AMD EPYC).", "RPBE single point on a slab in our DFT code, with a search for lower electronic states (150 atoms): 236 s on 16 vCPUs (Intel Xeon).", "rev-vdW-DF2 single point on a slab in our DFT code, with a search for lower electronic states (193 atoms): 453 s on 32 vCPUs (AMD EPYC).", "r²SCAN+rVV10 single point on a slab in our DFT code, with a search for lower electronic states (193 atoms): 960 s on 32 vCPUs (AMD EPYC).", "optB88-vdW single point on a slab in our DFT code, with a search for lower electronic states (193 atoms): 785 s on 32 vCPUs (Intel Xeon).", "RPBE single point on a slab in our DFT code, with a search for lower electronic states (193 atoms): 283 s on 32 vCPUs (AMD EPYC).", "rev-vdW-DF2 force constants of an adsorbate by finite differences in our DFT code, 8 runs (193 atoms): 2,182 to 5,457 s each on 16 vCPUs (AMD EPYC, Intel Xeon)."]}